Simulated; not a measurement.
{"formula": "Mo4SiB", "space_group": "P4/mcc", "property": "Bader charges", "method": {"name": "r²SCAN, with Bader's analysis of the density", "program": "our DFT code", "known_error": "In our tests on over 100 crystals, our DFT code's and VASP's mean charges of an element differed by 0.01 e in the median, and by about 0.3 e at most, in perchlorates, where our DFT code's match a calculation with all the electrons."}, "notes": ["A Bader charge is not an oxidation state: in a salt it's usually smaller, and in an alloy it also counts how the atoms share the space.", "Our own script averages the atoms' charges, and gives any maximum of the density on a bond between two like atoms of a non-metal or metalloid to those atoms.", "Electrons between the atoms, as in an electride, count as an atom's unless the density has a maximum there."], "values": {"mean_charges_e": {"Mo": 0.41, "Si": -0.64, "B": -1.01}, "mean_basin_volumes_Å3": {"Mo": 14.3, "Si": 12.9, "B": 9.4}}, "structure": {"cell": {"a": 5.727, "c": 4.85}, "sites": [["Mo", "8m", 0.1781, 0.3479, 0], ["Si", "2a", 0, 0, 0.25], ["B", "2c", 0.5, 0.5, 0.25]], "relaxed_in": "r²SCAN", "starting_structure": "a calculated one from the Alexandria database"}, "ground_state": {"method": "r²SCAN", "program": "our DFT code", "energy_above_hull_meV_per_atom": 92, "magnetic_order": "none"}, "run_times": {"this_property": ["Our DFT code, r²SCAN single point with Bader charges (12 atoms, 504 k-points): 34 s on 4 vCPUs (Intel Xeon)."]}}